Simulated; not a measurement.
{"formula": "CdZnGe2As4", "space_group": "I-4", "property": "lattice thermal conductivity", "of": {"temperature_K": 300}, "method": {"name": "the phonons' Boltzmann equation with three-phonon, four-phonon and isotope scattering, and wave-like tunnelling between branches, on forces from r²SCAN", "program": "The DFT code, phono3py 4.13 and FourPhonon 1.3, with our own scripts for the force constants", "known_error": "In our test of r²SCAN near 300 K on 44 crystals that are bonded in three dimensions, it lay typically 13% above single crystals' measured values and 50% above polycrystals', and one in ten was off by a factor of 2."}, "notes": ["Cd and Zn are ordered here on sites with like surroundings, over which a real sample may mix them at random. The conductivity is the ordered model's. Scattering by disorder is left out, so the disordered alloy's may be several times lower, above all where it mixes unlike masses.", "The conductivity is a mean over directions, for the perfect lattice as it is at 0 K, whether or not that survives to this temperature.", "The force constants were fitted to the forces in 178 randomly displaced supercells, with Born charges found by perturbation theory with r²SCAN.", "The strongest bonds set the cubic forces' share, which says little of a loosely held atom.", "The carriers' medians are weighted by the heat that each mode carries, and that of the free path needn't be the product of the other two. These medians follow whichever modes still carry the heat, so more scattering can raise them.", "Branches are counted from the lowest at each wavevector.", "The phonons' mesh has 1,210 wavevectors, and a listed mode's share of the heat is that of all its equivalent wavevectors together. The modes nearest Γ also stand for the longer waves that the mesh misses, so their shares, and those of the lowest frequencies, depend on the mesh.", "Tunnelling between branches is in the conductivity, and is left out of the shares of the heat and of the medians.", "The grains' walls are taken to scatter every phonon. The values by axis within one grain have the bulk crystal's tunnelling.", "Wavevectors q are in the reciprocal axes of the conventional cell."], "caution": "The crystal's structure or ground state is in some doubt; see the notes after the results.", "values": {"conductivity_W_per_m_K": 10, "conductivity_by_axis_W_per_m_K": {"a": 10, "b": 10, "c": 10}, "isotopically_pure_conductivity_W_per_m_K": 10, "conductivity_in_100_nm_grains_W_per_m_K": 4.1, "conductivity_by_axis_within_one_100_nm_grain_W_per_m_K": {"a": 4.3, "b": 4.3, "c": 3.8}, "frequency_below_which_heat_is_carried_in_100_nm_grains_cm-1": {"50%": 63, "90%": 130}, "percent_of_heat_by_the_lowest_three_branches_in_100_nm_grains": 49, "lattice_thermal_diffusivity_mm2_per_s": 6.3, "isochoric_heat_capacity_MJ_per_m3_K": 1.63, "heat_carriers": {"median_free_path_nm": 230, "median_speed_km_per_s": 2.3, "median_lifetime_ps": 96, "percent_of_heat_capacity_that_carries_half_the_heat": 0.48}, "frequency_below_which_heat_is_carried_cm-1": {"50%": 34, "90%": 97}, "percent_of_heat_by_frequency_cm-1": {"0 to 20": 17, "20 to 40": 44, "40 to 60": 16, "60 to 80": 7, "80 to 100": 7, "100 to 120": 4, "120 to 140": 2, "over 140": 3}, "percent_of_heat_by_branch": {"1": 30, "2": 25, "3": 22, "4": 2, "5": 4, "6": 2, "7 to 24": 15}, "modes_that_carry_the_most_heat": [{"branch": 3, "at": "q = (1/11, 0, 0)", "equivalent_wavevectors": 4, "frequency_cm-1": 22, "speed_km_per_s": 4.2, "lifetime_ps": 240, "percent_of_heat": 5.5}, {"branch": 3, "at": "q = (1/11, 0, 1/5)", "equivalent_wavevectors": 8, "frequency_cm-1": 36, "speed_km_per_s": 4.3, "lifetime_ps": 100, "percent_of_heat": 4.6}, {"branch": 1, "at": "q = (1/11, 0, 1/5)", "equivalent_wavevectors": 8, "frequency_cm-1": 16, "speed_km_per_s": 2.0, "lifetime_ps": 440, "percent_of_heat": 4.2}, {"branch": 2, "at": "q = (1/11, 0, 0)", "equivalent_wavevectors": 4, "frequency_cm-1": 15, "speed_km_per_s": 2.8, "lifetime_ps": 380, "percent_of_heat": 3.7}, {"branch": 3, "at": "q = (0, 0, 1/5)", "equivalent_wavevectors": 2, "frequency_cm-1": 25, "speed_km_per_s": 4.1, "lifetime_ps": 280, "percent_of_heat": 3.5}, {"branch": 1, "at": "q = (1/11, 0, 0)", "equivalent_wavevectors": 4, "frequency_cm-1": 14, "speed_km_per_s": 2.7, "lifetime_ps": 280, "percent_of_heat": 2.6}, {"branch": 2, "at": "q = (1/11, 1/11, 1/5)", "equivalent_wavevectors": 8, "frequency_cm-1": 22, "speed_km_per_s": 2.2, "lifetime_ps": 240, "percent_of_heat": 2.5}, {"branch": 2, "at": "q = (1/11, 0, 1/5)", "equivalent_wavevectors": 8, "frequency_cm-1": 23, "speed_km_per_s": 2.8, "lifetime_ps": 140, "percent_of_heat": 2.5}], "heat_capacity_weighted_anharmonic_linewidth_percent_of_frequency": 1.0, "cubic_forces_at_classical_thermal_displacements_percent_of_harmonic": 17, "four_phonon_percent_of_heat_carrying_phonons_scattering": 10, "tunnelling_percent_of_conductivity": 1}, "structure": {"cell": {"a": 5.818, "c": 11.29}, "sites": [["Cd", "2a", 0, 0, 0], ["Zn", "2c", 0, 0.5, 0.25], ["Ge", "2b", 0, 0, 0.5], ["Ge", "2d", 0, 0.5, 0.75], ["As", "8g", 0.2352, 0.2386, 0.6298]], "relaxed_in": "r²SCAN", "starting_structure": "a calculated one from the Open Quantum Materials Database"}, "ground_state": {"method": "r²SCAN", "program": "dft", "energy_above_hull_meV_per_atom": 10, "magnetic_order": "none"}, "notes_on_the_results": {"notes": ["The conductivity would be 11% higher without four-phonon scattering, and 1% lower in the relaxation-time approximation.", "Our own correction for the longest sound waves, which phono3py's mesh samples poorly, gives 16% of the conductivity.", "By the fitted force constants, the lowest optical mode at Γ is 59 cm⁻¹, moving the atoms mostly perpendicular to c, with 37% of its kinetic energy on As, 36% on Cd and 19% on Zn; and the lowest mode of the waves that double the cell, at q = (1/2, 1/2, 0), is 48 cm⁻¹, moving the atoms mostly perpendicular to c, with 51% of its kinetic energy on Cd and 36% on As.", "A separate calculation of its harmonic spectrum, by frozen waves, found no imaginary mode at its own wavevectors.", "The remaining notes are on the crystal's structure and ground state.", "In r²SCAN, a gap as narrow as this crystal's is often half the real one, or less."]}, "run_times": {"this_property": ["Drawing of randomly displaced supercells: 1 s on 4 vCPUs (Intel Xeon).", "r²SCAN single point, 182 runs: from 14 s (24 atoms, 32 k-points) to 60 s (40 atoms, 60 k-points) on 16 vCPUs, summing to 79 min.", "r²SCAN DFPT permittivity and Born charges with their ground state (8 atoms, 200 k-points, further k-points of its own for the field's response): 2.9 min on 16 vCPUs (AMD EPYC).", "phono3py and FourPhonon, phonon Boltzmann transport with three-phonon scattering and randomly sampled four-phonon processes, after a fit of force constants to given forces (8 atoms, 1,210 three-phonon q-points): 2.3 min on 16 vCPUs (Intel Xeon).", "Together these used 22 vCPU-hours."]}}